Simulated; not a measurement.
{"material": "amorphous Zr₅₀Hf₃₅Al₁₅ oxynitride with 16% N", "family": "amorphous high-κ oxides", "design": {"base": "Zr", "second": "Al", "second_percent": 15, "third": "Hf", "third_percent": 35, "fourth": null, "fourth_percent": 0, "nitrogen": 16}, "nominal_atomic_percent": {"Al": 5.39, "Hf": 12.58, "N": 10.25, "O": 53.81, "Zr": 17.97}, "method": "One cell of this glass, which learned potentials quenched from the melt and DFT then relaxed. One cell's values scatter about the glass's. Springs kept the hot anions from pairing. So fast a quench leaves more disorder than a real glass has, and the composition may really crystallise or unmix. VASP then calculated the cells in r²SCAN+rVV10 at one k-point, without spin. A cell counts as relaxed if no force is over 0.15 eV/Å. A learned potential proposes how the ions follow a strain or a field, and directions in which it slides are pinned. That can leave one cell's modulus a fifth too high. The moduli are Voigt's averages, an upper bound. Neighbours are counted within 1.32 times the cation's usual distance to its three nearest anions, and their means are over the cations. The mean bond length averages each kind of bond's median. The formation energy is from the elements' crystals and molecules, whose runs had their own cutoff and k-meshes, with no correction. The electrons' responses are plain r²SCAN's. The spectrum is of independent electrons on a finer mesh, with the empty bands raised by HSE06's shift. Tauc's line is fitted where α is 30,000 to 200,000 per cm, and no gap is given where it ends well below the cells' lowest transitions. The index is at 633 nm, from ε∞ in a finite field, with that spectrum's dispersion.", "check_against_measurements": {"summary": "Against measurements on dense films and bulk glasses of oxides and oxynitrides, this method's mean error, and its root-mean-square error in a change, were: density 1% low and 5% (45 cases); Young's modulus 18% low and 21% (29 cases); index 1% high and 3% (34 cases); dielectric constant κ 3% low and 37% (76 cases); Tauc gap 13% low and 23% (31 cases, and 1 with no value). Over amorphous materials of all sorts, they were 1% high and 2% for 50 bond lengths, and 1% high and 13% for 53 coordination numbers. No formation energy or thermal conductivity was compared.", "properties": {"density": {"bar": "met", "least_change_taken_as_resolved": "12%"}, "Young's modulus": {"bar": "missed, with an error in a change of 21% (23% among films), against a bar of 11% and 64% for predicting no change", "least_change_taken_as_resolved": "26%"}, "refractive index": {"bar": "missed, with an error in a change of 4.1% among films, against a bar of 3.5% and 19% for predicting no change", "least_change_taken_as_resolved": "7%"}, "dielectric constant κ": {"bar": "missed, with an error in a change of 37% (45% among films), against a bar of 15% and 90% for predicting no change", "least_change_taken_as_resolved": "57%"}, "Tauc gap": {"bar": "missed, with an error in a change of 23%, against a bar of 9% and 39% for predicting no change", "least_change_taken_as_resolved": "26%"}, "mean bond length": {"bar": "missed, with an error in a change of 2.7% among films, against a bar of 2% and 22% for predicting no change", "least_change_taken_as_resolved": "4%"}, "mean coordination number": {"bar": "missed, with an error in a change of 13% (15% among films), against a bar of 10% and 69% for predicting no change", "least_change_taken_as_resolved": "17%"}}}, "known_limit": "In the comparison with measurements, five of nine films with much La or Zr had a calculated κ of 1.6 to 1.8 times the measured one, though two of LaLuO₃ had a third too little. So a rise in κ that comes from adding either may not be real.", "atoms_in_the_cell": {"Al": 6, "Hf": 12, "N": 10, "O": 54, "Zr": 18}, "density_g_per_cm3": 6.831, "youngs_modulus_gpa": 162.423, "mean_coordination": 6.194, "mean_bond_length_angstrom": 2.112, "formation_energy_ev_per_atom": -3.273, "static_dielectric_constant": 20.255, "refractive_index": 2.248, "tauc_gap_ev": 3.851, "bulk_modulus_gpa": 145.667, "shear_modulus_gpa": 61.797, "electronic_dielectric_constant": 4.836, "hse06_gap_between_levels_at_gamma_ev": 3.831, "failures": [], "structure_from_the_learned_potential": {"cubic_cell_side_angstrom": 10.643, "positions_angstrom": {"Al": [[10.571, 10.164, 0.973], [7.136, 9.15, 2.621], [9.311, 7.261, 2.827], [3.086, 4.091, 5.031], [2.489, 8.825, 8.423], [1.672, 4.46, 10.479]], "Hf": [[10.336, 0.595, 8.578], [2.68, 1.062, 10.419], [10.595, 7.449, 10.593], [9.732, 5.337, 4.914], [1.944, 0.855, 6.342], [4.01, 6.38, 7.609], [4.695, 7.193, 3.328], [7.164, 7.442, 5.607], [7.082, 5.661, 1.271], [7.986, 2.317, 3.137], [7.62, 9.997, 6.941], [10.114, 10.012, 4.489]], "N": [[6.886, 8.148, 7.607], [6.148, 8.6, 4.214], [2.628, 0.036, 8.428], [2.99, 5.834, 3.857], [5.081, 2.202, 8.581], [9.462, 1.36, 4.522], [8.793, 8.881, 5.706], [7.967, 3.66, 4.793], [3.631, 8.06, 1.777], [0.222, 6.702, 6.052]], "O": [[6.161, 0.453, 6.181], [7.443, 3.509, 7.492], [6.308, 7.535, 1.938], [9.138, 7.131, 9.006], [3.86, 7.884, 9.172], [4.258, 0.084, 2.786], [3.532, 8.699, 4.342], [8.071, 5.819, 6.54], [0.625, 0.506, 10.325], [7.027, 1.925, 0.27], [8.87, 8.931, 2.985], [1.567, 0.666, 4.409], [8.04, 4.668, 10.066], [10.344, 4.174, 6.515], [8.541, 1.146, 7.423], [2.429, 2.845, 6.205], [2.365, 2.886, 9.532], [9.317, 9.224, 0.219], [5.951, 2.502, 2.678], [8.237, 4.099, 1.962], [0.112, 10.592, 2.616], [1.032, 5.977, 0.661], [0.459, 1.983, 7.398], [9.266, 2.01, 9.593], [3.081, 4.605, 1.004], [0.396, 10.038, 6.643], [2.867, 5.17, 8.941], [4.792, 3.637, 4.959], [5.392, 6.265, 5.882], [5.486, 5.143, 8.33], [5.691, 5.365, 2.917], [0.769, 3.474, 1.21], [2.621, 3.288, 3.371], [2.698, 5.3, 6.426], [4.208, 2.281, 0.682], [5.586, 4.555, 0.506], [1.033, 8.715, 4.075], [8.993, 6.73, 1.185], [8.252, 6.476, 4.015], [0.183, 3.918, 3.818], [9.097, 9.653, 8.422], [9.508, 1.926, 1.818], [2.854, 7.963, 6.882], [2.118, 0.848, 1.684], [3.79, 0.203, 6.083], [4.325, 10.392, 10.54], [0.897, 8.212, 8.879], [6.654, 10.578, 8.85], [0.242, 4.336, 9.372], [1.04, 8.767, 1.085], [0.122, 6.408, 3.341], [6.944, 0.298, 3.033], [6.615, 7.057, 10.135], [6.63, 9.632, 0.808]], "Zr": [[5.062, 10.293, 4.541], [4.369, 3.81, 9.754], [1.508, 5.081, 2.558], [5.665, 0.882, 1.32], [2.354, 9.597, 2.686], [4.48, 3.825, 2.386], [4.863, 8.365, 0.318], [7.683, 8.827, 9.725], [6.382, 4.319, 5.889], [1.372, 3.973, 7.676], [4.733, 0.365, 7.96], [0.717, 1.973, 2.957], [9.481, 3.427, 0.371], [1.979, 7.25, 5.122], [10.098, 8.066, 7.265], [7.489, 5.839, 8.553], [9.151, 2.575, 6.141], [7.213, 2.019, 8.952]]}}, "structure_relaxed_by_dft": {"cubic_cell_side_angstrom": 10.636, "positions_angstrom": {"Al": [[10.542, 10.164, 0.98], [7.136, 9.149, 2.613], [9.312, 7.256, 2.824], [3.082, 4.093, 5.016], [2.484, 8.83, 8.415], [1.678, 4.482, 10.46]], "Hf": [[10.35, 0.566, 8.571], [2.672, 1.084, 10.408], [10.583, 7.452, 10.586], [9.715, 5.326, 4.902], [1.94, 0.864, 6.341], [4.005, 6.391, 7.598], [4.702, 7.186, 3.343], [7.15, 7.439, 5.594], [7.084, 5.653, 1.284], [7.992, 2.306, 3.117], [7.618, 10.001, 6.925], [10.105, 10.006, 4.489]], "N": [[6.86, 8.146, 7.599], [6.149, 8.61, 4.199], [2.599, 0.056, 8.432], [2.985, 5.807, 3.855], [5.069, 2.188, 8.613], [9.474, 1.362, 4.515], [8.79, 8.863, 5.71], [7.953, 3.638, 4.786], [3.618, 8.053, 1.795], [0.224, 6.668, 6.064]], "O": [[6.149, 0.466, 6.175], [7.44, 3.514, 7.5], [6.298, 7.531, 1.937], [9.137, 7.119, 8.996], [3.868, 7.907, 9.15], [4.263, 0.088, 2.78], [3.531, 8.676, 4.357], [8.047, 5.81, 6.513], [0.629, 0.493, 10.328], [7.061, 1.918, 0.296], [8.869, 8.923, 2.982], [1.596, 0.65, 4.399], [8.048, 4.652, 10.058], [10.328, 4.165, 6.502], [8.542, 1.145, 7.436], [2.408, 2.851, 6.178], [2.36, 2.909, 9.524], [9.297, 9.219, 0.214], [5.952, 2.502, 2.681], [8.246, 4.093, 1.963], [0.123, 10.577, 2.624], [1.034, 5.984, 0.664], [0.466, 1.99, 7.415], [9.282, 1.993, 9.594], [3.095, 4.618, 0.984], [0.388, 10.049, 6.64], [2.854, 5.206, 8.942], [4.781, 3.625, 4.943], [5.362, 6.282, 5.838], [5.479, 5.15, 8.306], [5.689, 5.36, 2.907], [0.789, 3.48, 1.193], [2.611, 3.273, 3.357], [2.718, 5.292, 6.416], [4.2, 2.288, 0.698], [5.608, 4.533, 0.502], [1.025, 8.709, 4.086], [8.994, 6.719, 1.183], [8.237, 6.467, 3.993], [0.179, 3.917, 3.811], [9.082, 9.634, 8.405], [9.532, 1.92, 1.812], [2.811, 7.95, 6.884], [2.118, 0.851, 1.685], [3.768, 0.157, 6.108], [4.312, 10.389, 10.525], [0.892, 8.229, 8.883], [6.666, 10.575, 8.85], [0.238, 4.362, 9.361], [1.016, 8.756, 1.103], [0.127, 6.408, 3.353], [6.967, 0.307, 3.003], [6.631, 7.034, 10.135], [6.613, 9.621, 0.804]], "Zr": [[5.028, 10.286, 4.552], [4.362, 3.832, 9.751], [1.499, 5.078, 2.545], [5.66, 0.889, 1.324], [2.33, 9.604, 2.695], [4.475, 3.814, 2.382], [4.844, 8.363, 0.327], [7.663, 8.816, 9.711], [6.369, 4.306, 5.877], [1.366, 3.997, 7.655], [4.73, 0.353, 7.983], [0.741, 1.971, 2.958], [9.492, 3.422, 0.365], [1.975, 7.228, 5.11], [10.104, 8.049, 7.267], [7.491, 5.814, 8.547], [9.146, 2.567, 6.145], [7.231, 2.019, 8.967]]}}, "run_times": ["melt and quench on the learned potential PET-MAD-S 1.6 (with VASP's single points, to correct its pressure), 6 runs (98 to 103 atoms): 5,495 to 7,495 s each on 4 vCPUs (AMD EPYC, Intel Xeon).", "r²SCAN+rVV10 relaxation in VASP, 6 runs (98 to 103 atoms): 269 to 855 s each on 16 vCPUs (AMD EPYC, Intel Xeon).", "r²SCAN response to a field in VASP, 4 runs (100 to 103 atoms): 1,135 to 2,203 s each on 16 vCPUs (AMD EPYC, Intel Xeon).", "r²SCAN+rVV10 force constants in VASP, 4 runs (100 to 103 atoms): 586 to 879 s each on 16 vCPUs (AMD EPYC).", "r²SCAN+rVV10 elastic constants in VASP, 6 runs (98 to 103 atoms): 879 to 1,392 s each on 16 vCPUs (AMD EPYC, Intel Xeon).", "HSE06 levels in VASP, 4 runs (100 to 103 atoms): 196 to 322 s each on 16 vCPUs (AMD EPYC, Intel Xeon).", "r²SCAN optical spectrum in VASP, 4 runs (100 to 103 atoms): 605 to 1,162 s each on 16 vCPUs (AMD EPYC)."]}